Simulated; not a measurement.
{"formula": "BaSn", "space_group": "Cmcm", "property": "phonon-limited electrical resistivity", "method": {"name": "Harmonic phonons and their coupling to the electrons by linear response in PBEsol, with spin–orbit coupling, and then the Boltzmann equation, whose result our own script scales to the converged plasma energy", "program": "dft", "known_error": "In our tests on 16 heavy metals it gave 0.6 to 1.3 times the measured resistivities, and typically 0.85 times."}, "notes": ["The mesh of phonons stands for a supercell 13 Å wide. The electrons' smearing of 0.4 eV, with which the phonons were calculated, can hide a weak charge-density wave. For the sums over the Fermi surface, the phonons and their coupling were interpolated onto a much denser mesh.", "The resistivity that is given without an axis is the inverse of the conductivity's mean over directions, the mean free path is a mean too, and the plasma energy a root mean square.", "In our tests on 19 superconductors, which were without spin–orbit coupling, λ in PBEsol missed the value inferred from experiment by a factor of 1.4 on average.", "It's in PBEsol since the DFT code's linear response in r²SCAN doesn't take spin–orbit coupling."], "caution": "Some of these results are doubtful; see the notes after them.", "structure": {"cell": {"a": 5.374, "b": 12.63, "c": 4.708}, "sites": [["Ba", "4c", 0, 0.1344, 0.25], ["Sn", "4c", 0, 0.4274, 0.25]], "relaxed_in": "r²SCAN", "starting_structure": "a measured one from the Crystallography Open Database"}, "values": {"resistivity_300K_microohm_cm": 68, "resistivity_by_axis_300K_microohm_cm": {"a": 70, "b": 230, "c": 39}, "resistivity_rise_300K_percent_per_K": 0.34, "resistivity_77K_microohm_cm": 15, "resistivity_of_8nm_wire_along_best_of_three_axes_300K_microohm_cm": 66, "current_weighted_mean_free_path_300K_nm": 9.0, "drude_lifetime_300K_fs": 21, "electronic_thermal_conductivity_by_wiedemann_franz_300K_W_per_m_K": 11, "plasma_energy_eV": 1.8, "plasma_energy_by_axis_eV": {"a": 1.8, "b": 1.0, "c": 2.4}, "root_mean_square_fermi_speed_1e6_m_per_s": 0.38, "states_of_both_spins_at_fermi_level_per_eV_per_atom": 0.34, "electron_phonon_coupling_lambda": 0.19, "transport_electron_phonon_coupling": 0.2, "phonon_energy_below_which_half_of_the_transport_coupling_lies_meV": 9.0, "phonon_energy_below_which_half_of_the_resistivity_at_77K_lies_meV": 8.6}, "ground_state": {"method": "r²SCAN", "program": "dft", "energy_above_hull_meV_per_atom": 0, "magnetic_order": "none"}, "notes_on_the_results": {"notes": ["The ground state is a semimetal, whose bands overlap by under 0.5 eV, so the values depend strongly on where the functional puts the bands' edges. Two such crystals that we compared with measurements got only about a third of their measured resistivities.", "The values aren't for the structure given, but for the one to which it relaxes again in PBEsol without spin–orbit coupling, where its volume is 4.6% smaller.", "In μΩ cm, the resistivity is 1207 times the transport coupling, λ_tr, over the square of the plasma energy in eV, times 0.99 for how fully 300 K excites the phonons, and times 0.99 for the rest: the current favours the states that scatter least, and the bands change within kT of the Fermi level. The rise with temperature and the value at 77 K are by Ziman's formula, which at 77 K lay 10 to 80% above the full Boltzmann equation in our tests.", "The wire is a square one along c, the best of three directions at right angles, whose walls scatter every electron diffusely. Wires in other directions may differ: in our two tests on cubic metals, they gave up to 7% more in NiAl, and about twice as much in ReO₃.", "The mean free path isn't scaled to the converged plasma energy, and its convergence with the mesh for the Fermi surface wasn't checked. With an eighth of the points on the mesh for the Fermi surface, the resistivity comes out within 1%, and changes by up to 6% along single directions, and the wire's differs by 4%. That is usually mostly the coarser mesh's own error, and no error bar. The full mesh's density of states is within 3% of the converged one. The phonons' own mesh wasn't refined. The phonons were calculated directly at none of the wavevectors that would double the primitive cell, so an instability there could be missed."]}, "run_times": {"this_property": ["PBEsol single point (4 atoms, 75 k-points): 4 s on 4 vCPUs (AMD EPYC).", "PBEsol relaxation (4 atoms, 216 k-points, 7 steps): 12 s on 4 vCPUs (AMD EPYC).", "PBEsol relaxation (4 atoms, 1,408 k-points, 6 steps): 15 s on 16 vCPUs (AMD EPYC).", "PBEsol+SOC DFPT electron–phonon coupling with its ground state, Boltzmann resistivity and Eliashberg equations (4 atoms, 405 k-points, 15-point q-mesh, 7,680-point fine k- and q-mesh): 60 min on 60 vCPUs (AMD EPYC).", "Together these used 60 vCPU-hours."]}}